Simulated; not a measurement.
{"material": "Co(0001) on OsB₂(210) (ruthenium diboride structure)", "family": "metal films on ceramics with which they would react", "design": {"metal": "Co(0001)", "substrate": "OsB2(210)"}, "interface": "Co(0001) on OsB₂(210) (ruthenium diboride structure)", "metal_structure": "hcp", "model": "A clean film on a clean face, at 0 K. It is strained to a common cell with at least six of its atoms to a layer, and never to a smaller one or a multiple of that, even where the two lattices match, so it usually meets the face at many different sites. The work of adhesion is the work to part them, or twice the metal's surface energy if that is less. The contact angle follows from it by the Young–Dupré equation.", "method": "r²SCAN+rVV10 with PAW at 450 eV, in the DFT code. The learned potential PET-MAD searched for the face's reconstruction and the film's placing, and DFT relaxed the lowest that it found, with the ceramic's lower half held and the film's outer layers rigid. There is no dipole correction. Each material's crystal and surface energy, and an insulator's band edges, were calculated once beforehand, and aren't among this design's timed runs.", "check_against_measurements": {"summary": "This method failed its check. On 45 pairs that would react, changes in the work of adhesion were 1.3 J/m² from those of liquid drops, mostly read at second hand, where 0.45 was allowed and predicting none gives 0.94. Under half of the large changes had the right sign. The drops' works were divided by 0.78, for temperature. A real drop lies on the products of its reaction, while this film lies on the unreacted crystal. The angle was not scored, and the height and any barrier are unchecked.", "properties": {}}, "known_limit": "The work to part is the strained film's, while the metal's surface energy is the unstrained one. The contact angle, the cap on the work of adhesion and any interface energy therefore mix the two, and may be biased where the strain changes the film's area by over 5%, as it does in this cell. The size of that bias wasn't calculated.", "warnings": ["The pair was screened for reactions by a potential with no spin, which can miss this metal's."], "work_of_adhesion_J_per_m2": 3.88, "work_to_part_J_per_m2": 3.88, "work_to_part_before_sides_relax_J_per_m2": 4.77, "work_to_part_by_PET_MAD_J_per_m2": 3.98, "given_back_as_sides_relax_J_per_m2": {"film": 0.49, "ceramic": 0.39}, "contact_angle_degrees": 58, "metal_surface_energy_J_per_m2": 2.55, "ceramic_surface_energy_mean_of_both_faces_J_per_m2": 2.79, "first_layer_above_highest_ceramic_atom_angstrom": 1.28, "first_layer_to_nearest_ceramic_atom": {"Co–B": {"least_angstrom": 1.93, "mean_angstrom": 2.23, "film_atoms": 24, "film_atoms_near_the_least": 18, "near_means_within_angstrom": 0.35}, "Co–Os": {"least_angstrom": 2.41, "mean_angstrom": 2.71, "film_atoms": 24, "film_atoms_near_the_least": 17, "near_means_within_angstrom": 0.35}}, "in_the_top_angstrom_of_a_cell_of_the_bare_face": "3 B and 2 Os", "area_angstrom2": 119.4, "film_principal_strains": [0.0132, -0.0663], "angle_as_laid_between_film_shortest_in_plane_bond_and_face_shortest_repeat_degrees": 20.3, "k_mesh": [3, 2, 1], "crystals": ["OsB₂ is indexed in Pmmn, with a = 2.871 Å, b = 4.674 Å, c = 4.071 Å, as DFT relaxed it. It started from the Crystallography Open Database's entry 1510804, which PET-MAD relaxed first."], "structure_relaxed_by_PET_MAD": {"cell_angstrom": [[-9.779, 4.071, 0.0], [0.0, -12.214, 0.0], [0.0, 0.0, 26.189]], "elements": ["B", "B", "B", "Os", "Os", "Os", "B", "B", "B", "B", "B", "B", "Os", "Os", "Os", "B", "B", "B", "B", "B", "B", "Os", "Os", "Os", "B", "B", "B", "B", "B", "B", "Os", "Os", "Os", "B", "B", "B", "B", "B", "B", "Os", "Os", "Os", "B", "B", "B", "B", "B", "B", "Os", "Os", "Os", "B", "B", "B", "B", "B", "B", "Os", "Os", "Os", "B", "B", "B", "B", "B", "B", "Os", "Os", "Os", "B", "B", "B", "B", "B", "B", "Os", "Os", "Os", "B", "B", "B", "B", "B", "B", "Os", "Os", "Os", "B", "B", "B", "B", "B", "B", "Os", "Os", "Os", "B", "B", "B", "B", "B", "B", "Os", "Os", "Os", "B", "B", "B", "Co", "Co", "Co", "Co", "Co", "Co", "Co", "Co", "Co", "Co", "Co", "Co", "Co", "Co", "Co", "Co", "Co", "Co", "Co", "Co", "Co", "Co", "Co", "Co", "Co", "Co", "Co", "Co", "Co", "Co", "Co", "Co", "Co", "Co", "Co", "Co", "Co", "Co", "Co", "Co", "Co", "Co", "Co", "Co", "Co", "Co", "Co", "Co", "Co", "Co", "Co", "Co", "Co", "Co", "Co", "Co", "Co", "Co", "Co", "Co", "Co", "Co", "Co", "Co", "Co", "Co", "Co", "Co", "Co", "Co", "Co", "Co", "Co", "Co", "Co", "Co", "Co", "Co", "Co", "Co", "Co", "Co", "Co", "Co", "Co", "Co", "Co", "Co", "Co", "Co", "Co", "Co", "Co", "Co", "Co", "Co"], "positions_angstrom": [[-8.04, -6.596, 5.5], [-8.04, -2.525, 5.5], [-8.04, 1.546, 5.5], [-8.819, -4.596, 5.911], [-8.819, -0.524, 5.911], [-8.819, 3.547, 5.911], [-9.694, -2.508, 5.973], [-9.694, 1.563, 5.973], [-9.694, -6.579, 5.973], [-5.363, -5.528, 6.166], [-5.363, -1.457, 6.166], [-5.363, -9.6, 6.166], [-6.279, -7.491, 6.41], [-6.279, -3.419, 6.41], [-6.279, 0.652, 6.41], [-7.074, -5.504, 6.522], [-7.074, -1.433, 6.522], [-7.074, 2.638, 6.522], [-2.782, -6.61, 6.831], [-2.782, -2.539, 6.831], [-2.782, -10.682, 6.831], [-3.68, -4.656, 7.118], [-3.68, -0.584, 7.118], [-3.68, -8.727, 7.118], [-4.489, -6.652, 7.223], [-4.489, -2.581, 7.223], [-4.489, 1.491, 7.223], [-0.12, -5.504, 7.437], [-0.12, -1.433, 7.437], [-0.12, -9.575, 7.437], [-1.039, -7.497, 7.566], [-1.039, -3.426, 7.566], [-1.039, -11.568, 7.566], [-1.864, -5.505, 7.938], [-1.864, -1.434, 7.938], [-1.864, -9.576, 7.938], [-7.213, -6.662, 8.157], [-7.213, -2.591, 8.157], [-7.213, 1.48, 8.157], [-8.068, -4.686, 8.539], [-8.068, -0.614, 8.539], [-8.068, -8.757, 8.539], [-8.97, -6.654, 8.666], [-8.97, -2.583, 8.666], [-8.97, 1.489, 8.666], [-4.57, -5.542, 8.838], [-4.57, -1.471, 8.838], [-4.57, -9.614, 8.838], [-5.438, -7.51, 9.104], [-5.438, -3.438, 9.104], [-5.438, 0.633, 9.104], [-6.306, -5.542, 9.371], [-6.306, -1.471, 9.371], [-6.306, 2.6, 9.371], [-1.915, -6.672, 9.524], [-1.915, -2.6, 9.524], [-1.915, -10.743, 9.524], [-2.79, -4.707, 9.859], [-2.787, -0.642, 9.844], [-2.801, -8.777, 9.822], [-3.674, -6.666, 10.116], [-3.668, -2.601, 10.118], [-3.665, 1.467, 10.108], [-8.999, -5.561, 10.226], [-8.995, -1.488, 10.236], [-8.992, 2.584, 10.242], [-0.153, -7.531, 10.353], [-0.145, -3.456, 10.389], [-0.156, -11.605, 10.364], [-0.982, -5.552, 10.705], [-0.994, -1.493, 10.741], [-0.992, -9.632, 10.691], [-6.286, -6.678, 10.996], [-6.29, -2.617, 10.943], [-6.28, 1.458, 10.991], [-7.165, -4.728, 11.267], [-7.134, -0.652, 11.213], [-7.144, -8.789, 11.248], [-8.072, -6.696, 11.401], [-8.051, -2.63, 11.393], [-8.053, 1.445, 11.413], [-3.706, -5.569, 11.699], [-3.704, -1.52, 11.711], [-3.703, -9.644, 11.683], [-4.543, -7.557, 11.958], [-4.579, -3.495, 11.926], [-4.532, 0.577, 11.943], [-5.477, -5.549, 12.449], [-5.464, -1.494, 12.351], [-5.437, -9.652, 12.34], [-1.086, -6.701, 12.206], [-1.054, -2.634, 12.262], [-1.109, -10.793, 12.182], [-1.861, -4.705, 12.537], [-1.913, -0.639, 12.56], [-1.885, -8.746, 12.466], [-2.801, -6.673, 12.967], [-2.813, -2.66, 12.979], [-2.818, -10.717, 12.998], [-8.185, -5.69, 13.026], [-7.965, -1.65, 13.045], [-8.028, 2.495, 13.057], [-9.102, -7.665, 12.932], [-9.105, -3.663, 12.91], [-9.005, 0.417, 12.961], [-0.009, -5.73, 13.258], [-0.053, -1.633, 13.442], [-0.242, -9.808, 13.403], [-1.177, -7.347, 14.68], [-2.05, -9.586, 14.799], [-2.917, 0.481, 14.765], [-1.296, -1.201, 14.942], [-2.102, -3.44, 14.83], [-2.857, -5.645, 14.746], [-3.569, -7.872, 14.474], [-4.609, -10.093, 14.303], [-3.642, -1.71, 14.598], [-4.451, -3.96, 14.563], [-5.288, -6.295, 14.484], [-6.337, -8.502, 13.814], [-6.99, 1.61, 14.647], [-5.318, -0.079, 14.68], [-6.064, -2.228, 14.124], [-6.772, -4.546, 13.958], [-7.658, -6.674, 14.783], [-8.566, -8.889, 14.93], [-7.687, -0.571, 14.83], [-8.443, -2.692, 14.923], [-9.235, -4.938, 14.993], [-0.423, -11.222, 15.0], [-9.441, 1.182, 15.111], [-0.455, -5.065, 14.954], [-1.596, -5.991, 16.736], [-2.404, -8.174, 16.659], [-3.239, -10.364, 16.697], [-1.631, 0.163, 16.791], [-2.448, -2.081, 16.737], [-3.237, -4.288, 16.711], [-4.024, -6.51, 16.645], [-4.838, -8.688, 16.324], [-4.035, -0.378, 16.707], [-4.828, -2.593, 16.534], [-5.641, -4.792, 16.389], [-6.344, -6.981, 16.717], [-7.129, -9.165, 16.674], [-5.569, 1.354, 16.632], [-6.357, -0.872, 16.71], [-7.155, -3.066, 16.726], [-7.931, -5.269, 16.764], [-8.794, -7.444, 16.799], [-7.95, 0.87, 16.783], [-8.83, -1.322, 16.784], [-9.672, -3.545, 16.781], [-0.747, -9.829, 16.8], [-9.694, 2.595, 16.856], [-0.795, -3.727, 16.856], [-1.256, -7.281, 18.685], [-2.071, -9.486, 18.685], [-2.886, 0.522, 18.685], [-1.256, -1.174, 18.685], [-2.071, -3.379, 18.685], [-2.886, -5.585, 18.685], [-3.7, -7.79, 18.685], [-4.515, -9.995, 18.685], [-3.7, -1.683, 18.685], [-4.515, -3.888, 18.685], [-5.33, -6.094, 18.685], [-6.145, -8.299, 18.685], [-6.96, 1.71, 18.685], [-5.33, 0.014, 18.685], [-6.145, -2.192, 18.685], [-6.96, -4.397, 18.685], [-7.775, -6.602, 18.685], [-8.59, -8.808, 18.685], [-7.775, -0.496, 18.685], [-8.59, -2.701, 18.685], [-9.405, -4.906, 18.685], [-0.441, -11.183, 18.685], [-9.405, 1.201, 18.685], [-0.441, -5.076, 18.685], [-1.528, -5.98, 20.689], [-2.342, -8.186, 20.689], [-3.157, -10.391, 20.689], [-1.528, 0.127, 20.689], [-2.342, -2.079, 20.689], [-3.157, -4.284, 20.689], [-3.972, -6.489, 20.689], [-4.787, -8.695, 20.689], [-3.972, -0.382, 20.689], [-4.787, -2.588, 20.689], [-5.602, -4.793, 20.689], [-6.417, -6.998, 20.689], [-7.232, -9.204, 20.689], [-5.602, 1.314, 20.689], [-6.417, -0.891, 20.689], [-7.232, -3.096, 20.689], [-8.047, -5.302, 20.689], [-8.862, -7.507, 20.689], [-8.047, 0.805, 20.689], [-8.862, -1.4, 20.689], [-9.676, -3.606, 20.689], [-0.713, -9.882, 20.689], [-9.676, 2.502, 20.689], [-0.713, -3.775, 20.689]]}, "structure_relaxed_by_DFT": {"cell_angstrom": [[-9.779, 4.071, 0.0], [0.0, -12.214, 0.0], [0.0, 0.0, 26.189]], "elements": ["B", "B", "B", "Os", "Os", "Os", "B", "B", "B", "B", "B", "B", "Os", "Os", "Os", "B", "B", "B", "B", "B", "B", "Os", "Os", "Os", "B", "B", "B", "B", "B", "B", "Os", "Os", "Os", "B", "B", "B", "B", "B", "B", "Os", "Os", "Os", "B", "B", "B", "B", "B", "B", "Os", "Os", "Os", "B", "B", "B", "B", "B", "B", "Os", "Os", "Os", "B", "B", "B", "B", "B", "B", "Os", "Os", "Os", "B", "B", "B", "B", "B", "B", "Os", "Os", "Os", "B", "B", "B", "B", "B", "B", "Os", "Os", "Os", "B", "B", "B", "B", "B", "B", "Os", "Os", "Os", "B", "B", "B", "B", "B", "B", "Os", "Os", "Os", "B", "B", "B", "Co", "Co", "Co", "Co", "Co", "Co", "Co", "Co", "Co", "Co", "Co", "Co", "Co", "Co", "Co", "Co", "Co", "Co", "Co", "Co", "Co", "Co", "Co", "Co", "Co", "Co", "Co", "Co", "Co", "Co", "Co", "Co", "Co", "Co", "Co", "Co", "Co", "Co", "Co", "Co", "Co", "Co", "Co", "Co", "Co", "Co", "Co", "Co", "Co", "Co", "Co", "Co", "Co", "Co", "Co", "Co", "Co", "Co", "Co", "Co", "Co", "Co", "Co", "Co", "Co", "Co", "Co", "Co", "Co", "Co", "Co", "Co", "Co", "Co", "Co", "Co", "Co", "Co", "Co", "Co", "Co", "Co", "Co", "Co", "Co", "Co", "Co", "Co", "Co", "Co", "Co", "Co", "Co", "Co", "Co", "Co"], "positions_angstrom": [[-8.04, -6.596, 5.5], [-8.04, -2.525, 5.5], [-8.04, 1.546, 5.5], [-8.819, -4.596, 5.911], [-8.819, -0.524, 5.911], [-8.819, 3.547, 5.911], [-9.694, -2.508, 5.973], [-9.694, 1.563, 5.973], [-9.694, -6.579, 5.973], [-5.363, -5.528, 6.166], [-5.363, -1.457, 6.166], [-5.363, -9.6, 6.166], [-6.279, -7.491, 6.41], [-6.279, -3.419, 6.41], [-6.279, 0.652, 6.41], [-7.074, -5.504, 6.522], [-7.074, -1.433, 6.522], [-7.074, 2.638, 6.522], [-2.782, -6.61, 6.831], [-2.782, -2.539, 6.831], [-2.782, -10.682, 6.831], [-3.68, -4.656, 7.118], [-3.68, -0.584, 7.118], [-3.68, -8.727, 7.118], [-4.489, -6.652, 7.223], [-4.489, -2.581, 7.223], [-4.489, 1.491, 7.223], [-0.12, -5.504, 7.437], [-0.12, -1.433, 7.437], [-0.12, -9.575, 7.437], [-1.039, -7.497, 7.566], [-1.039, -3.426, 7.566], [-1.039, -11.568, 7.566], [-1.864, -5.505, 7.938], [-1.864, -1.434, 7.938], [-1.864, -9.576, 7.938], [-7.213, -6.662, 8.157], [-7.213, -2.591, 8.157], [-7.213, 1.48, 8.157], [-8.068, -4.686, 8.539], [-8.068, -0.614, 8.539], [-8.068, -8.757, 8.539], [-8.97, -6.654, 8.666], [-8.97, -2.583, 8.666], [-8.97, 1.489, 8.666], [-4.57, -5.542, 8.838], [-4.57, -1.471, 8.838], [-4.57, -9.614, 8.838], [-5.438, -7.51, 9.104], [-5.438, -3.438, 9.104], [-5.438, 0.633, 9.104], [-6.306, -5.542, 9.371], [-6.306, -1.471, 9.371], [-6.306, 2.6, 9.371], [-1.915, -6.672, 9.524], [-1.915, -2.6, 9.524], [-1.915, -10.743, 9.524], [-2.776, -4.693, 9.873], [-2.778, -0.63, 9.842], [-2.791, -8.771, 9.836], [-3.666, -6.655, 10.103], [-3.664, -2.593, 10.104], [-3.662, 1.468, 10.104], [-9.008, -5.568, 10.209], [-9.009, -1.49, 10.222], [-9.002, 2.577, 10.228], [-0.166, -7.532, 10.33], [-0.153, -3.462, 10.371], [-0.16, -11.611, 10.343], [-0.982, -5.557, 10.723], [-0.988, -1.494, 10.73], [-0.984, -9.637, 10.688], [-6.3, -6.669, 10.964], [-6.306, -2.597, 10.93], [-6.289, 1.465, 10.978], [-7.165, -4.712, 11.23], [-7.14, -0.619, 11.228], [-7.148, -8.773, 11.234], [-8.062, -6.686, 11.389], [-8.048, -2.607, 11.37], [-8.05, 1.469, 11.423], [-3.712, -5.566, 11.715], [-3.709, -1.517, 11.714], [-3.708, -9.64, 11.692], [-4.55, -7.55, 11.897], [-4.598, -3.481, 11.88], [-4.532, 0.579, 11.923], [-5.467, -5.558, 12.34], [-5.462, -1.492, 12.309], [-5.439, -9.644, 12.306], [-1.078, -6.716, 12.233], [-1.06, -2.642, 12.272], [-1.104, -10.791, 12.209], [-1.858, -4.727, 12.572], [-1.9, -0.628, 12.534], [-1.874, -8.753, 12.461], [-2.801, -6.667, 12.94], [-2.797, -2.69, 12.9], [-2.813, -10.71, 12.948], [-8.174, -5.691, 13.008], [-8.028, -1.622, 13.007], [-8.078, 2.508, 13.024], [-9.094, -7.647, 12.915], [-9.068, -3.656, 12.862], [-9.034, 0.451, 12.954], [-0.016, -5.738, 13.319], [-0.086, -1.611, 13.441], [-0.196, -9.772, 13.378], [-1.19, -7.278, 14.593], [-2.072, -9.488, 14.916], [-2.924, 0.574, 14.838], [-1.265, -1.074, 15.013], [-2.094, -3.343, 14.929], [-2.874, -5.652, 14.908], [-3.677, -7.855, 14.415], [-4.649, -10.075, 14.47], [-3.629, -1.597, 14.375], [-4.395, -3.913, 14.558], [-5.322, -6.284, 14.673], [-6.323, -8.441, 13.79], [-7.011, 1.662, 14.661], [-5.353, -0.071, 14.835], [-6.102, -2.236, 14.241], [-6.674, -4.527, 13.818], [-7.626, -6.603, 14.895], [-8.565, -8.811, 15.017], [-7.729, -0.519, 14.939], [-8.395, -2.684, 14.985], [-9.242, -4.877, 15.069], [-0.405, -11.11, 15.074], [-9.438, 1.25, 15.192], [-0.493, -5.009, 15.039], [-1.593, -5.816, 16.913], [-2.435, -7.96, 16.729], [-3.275, -10.163, 16.876], [-1.612, 0.37, 16.924], [-2.434, -1.896, 16.841], [-3.262, -4.112, 16.859], [-4.059, -6.326, 16.854], [-4.86, -8.496, 16.397], [-4.008, -0.212, 16.826], [-4.813, -2.393, 16.486], [-5.646, -4.621, 16.465], [-6.407, -6.799, 16.913], [-7.166, -8.979, 16.813], [-5.604, 1.506, 16.731], [-6.41, -0.697, 16.898], [-7.146, -2.886, 16.885], [-7.98, -5.054, 16.939], [-8.855, -7.271, 16.933], [-8.013, 1.044, 16.938], [-8.861, -1.173, 16.936], [-9.71, -3.366, 16.868], [-0.772, -9.63, 16.941], [-9.732, 2.742, 16.984], [-0.799, -3.58, 16.99], [-1.245, -7.269, 18.934], [-2.06, -9.474, 18.934], [-2.874, 0.535, 18.934], [-1.245, -1.162, 18.934], [-2.06, -3.367, 18.934], [-2.874, -5.572, 18.934], [-3.689, -7.778, 18.934], [-4.504, -9.983, 18.934], [-3.689, -1.671, 18.934], [-4.504, -3.876, 18.934], [-5.319, -6.081, 18.934], [-6.134, -8.287, 18.934], [-6.949, 1.722, 18.934], [-5.319, 0.026, 18.934], [-6.134, -2.18, 18.934], [-6.949, -4.385, 18.934], [-7.764, -6.59, 18.934], [-8.579, -8.796, 18.934], [-7.764, -0.483, 18.934], [-8.579, -2.689, 18.934], [-9.394, -4.894, 18.934], [-0.43, -11.17, 18.934], [-9.394, 1.213, 18.934], [-0.43, -5.064, 18.934], [-1.516, -5.968, 20.937], [-2.331, -8.174, 20.937], [-3.146, -10.379, 20.937], [-1.516, 0.139, 20.937], [-2.331, -2.066, 20.937], [-3.146, -4.272, 20.937], [-3.961, -6.477, 20.937], [-4.776, -8.682, 20.937], [-3.961, -0.37, 20.937], [-4.776, -2.575, 20.937], [-5.591, -4.781, 20.937], [-6.406, -6.986, 20.937], [-7.22, -9.191, 20.937], [-5.591, 1.326, 20.937], [-6.406, -0.879, 20.937], [-7.22, -3.084, 20.937], [-8.035, -5.29, 20.937], [-8.85, -7.495, 20.937], [-8.035, 0.817, 20.937], [-8.85, -1.388, 20.937], [-9.665, -3.593, 20.937], [-0.701, -9.87, 20.937], [-9.665, 2.514, 20.937], [-0.701, -3.763, 20.937]]}, "notes_on_the_results": {"warnings": ["By PET-MAD's energies of known phases, these two would react, by 0.30 eV an atom. This is their contact before any new phase has grown."]}, "run_times": ["search of a film's placings with PET-MAD (204 atoms): 214 s on 16 vCPUs (Intel Xeon).", "r²SCAN+rVV10 relaxation of a slab (204 atoms): 1,810 s on 60 vCPUs (AMD EPYC).", "r²SCAN+rVV10 relaxation of a slab, 5 runs (96 to 108 atoms): 159 to 4,835 s each on 16 vCPUs (AMD EPYC, Intel Xeon)."]}